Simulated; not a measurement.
{"material": "amorphous Mg₀.₆Hf₀.₄O₁.₄ on SiGe", "family": "amorphous insulators on silicon, germanium and other cubic channels", "design": {"channel": "SiGe", "host": "Mg", "guest": "Hf", "share": 0.4, "nitrogen": 0}, "what": "band alignment of amorphous Mg₀.₆Hf₀.₄O₁.₄ and SiGe(001), as the mean of 10 stacks", "method": "A stack is periodic, with two abrupt interfaces on SiGe(001), and has no native oxide, interlayer, hydrogen or fixed charge. The insulator has just enough extra anions to take the electrons of the faces' cut bonds. The channel is an unstrained, ordered cell of eight atoms, and not a random alloy. The insulator was melted and quenched between the faces by the learned potential PET-MAD, with every mass set to 25 u, under restraints that keep the channel whole, its back bonds free of anions, the anions apart and the film unpolarised. Then r²SCAN relaxed it for up to about eight steps at one k-point, with the channel's inner planes held, and lined up the two sides by the potentials at their atoms. The insulator's edges are medians over 6 cells of the glass alone, which PET-MAD quenched and r²SCAN relaxed. They are from PBE0 with 1/ε∞ of exact exchange, in one snapshot of PET-MAD's zero-point and 300 K vibrations. The channel's edges are HSE06's at r²SCAN's lattice, with the valence edge raised as spin–orbit coupling raises r²SCAN's. The code is our DFT code, but for the channel's lattice and spin–orbit shift and the glass's ε∞, which are VASP's. The optical permittivity is from r²SCAN in VASP.", "check_against_measurements": {"summary": "This method failed its check, against internal photoemission from one group on 12 channels and photoemission from seven groups on silicon. Between channels, a change in the insulator's conduction edge over the channel's valence edge was 0.68 eV off (root mean square), where 0.5 was allowed and predicting no change gives 0.70. A change of insulator was 0.69 eV off for electrons, against 0.64, and 0.87 for holes, against 0.92. Without silica, both were about twice as far off as predicting no change. Against internal photoemission, the conduction edges of insulators other than silica lay 0.5 eV too low on silicon, on average, and 0.5 eV too high on germanium. Barriers for holes were 0.7 eV too high on average, and Al₂O₃'s and HfO₂'s on silicon 0.9 to 2.3 eV too high. Nine of the alloy channels weren't compared, SiGe among them. The channel's gap, which the barrier for electrons subtracts, is unchecked, as are the density, the permittivity and the bonds.", "properties": {}}, "caveats": ["The potential feels no long-range field, and it sets where the ions near the interface end up, and so the interface's dipole. Melting eight pairs again in r²SCAN moved their mean barriers by up to 0.7 eV, and the standard errors leave that out.", "A stack has a gap if r²SCAN gives it over 0.3 eV at its one k-point. The others are averaged in, and the mean is unsound if they are the majority.", "By our own rule, a cell is partly crystallised if its cations' strongest Bragg peak is over half a perfect crystal's. Glassy ones have 0.15 to 0.4 of it, and some lie between.", "The hybrid's gaps of these glasses can miss those of real films by about 2 eV either way. Silica's is 9.9 eV against a measured 8.9 (Afanas'ev and Stesmans, 2000)."], "percent_of_stacks_with_a_gap": 100.0, "channel_gap_ev": 0.881, "values": {"electron_barrier_ev": 1.997, "hole_barrier_ev": 3.338, "insulator_gap_ev": 6.216, "density_g_cm3": 6.13, "optical_permittivity": 3.437}, "standard_errors_of_sampling": {"electron_barrier_ev": 0.152, "hole_barrier_ev": 0.147, "insulator_gap_ev": 0.055, "density_g_cm3": 0.025, "optical_permittivity": 0.021}, "standard_deviation_between_stacks_ev": 0.455, "with_the_glass_edges_from": {"r2scan": {"electron_barrier_ev": 1.402, "hole_barrier_ev": 2.035}, "hse06": {"electron_barrier_ev": 1.641, "hole_barrier_ev": 2.792}, "dielectric_dependent_pbe0_at_rest": {"electron_barrier_ev": 2.112, "hole_barrier_ev": 3.438}}, "partly_crystallised_but_counted_with_the_rest": {"stacks": "0 of 10", "cells_of_the_glass": "0 of 6"}, "definitions": "The barrier for holes is the channel's valence edge less the insulator's, and that for electrons is the insulator's conduction edge less the channel's. By our own rule, the glass's valence edge passes over one filled level for every 20 anions, which in oxides usually puts it 0.2 to 0.7 eV under the highest, and with nitrogen can put it further. Its conduction edge passes over up to as many empty levels that are spread over fewer than ten atoms.", "run_times": ["r²SCAN and HSE06 on the channel's crystal in our DFT code (8 atoms): 40 s on 16 vCPUs (AMD EPYC).", "melt, quench and vibrations of the glass with PET-MAD, 6 runs (113 atoms): 3,678 to 3,972 s each on 4 vCPUs (AMD EPYC).", "r²SCAN relaxation of the glass in our DFT code, 6 runs (113 atoms): 161 to 482 s each on 16 vCPUs (AMD EPYC, Intel Xeon).", "levels of the glass in our DFT code, once with HSE06 and twice with dielectric-dependent PBE0, 6 runs (113 atoms): 420 to 601 s each on 16 vCPUs (AMD EPYC).", "melt and quench of the insulator on the channel with PET-MAD, 10 runs (236 atoms): 1,159 to 1,449 s each on 16 vCPUs (AMD EPYC).", "r²SCAN relaxation of the stack in our DFT code, 10 runs (236 atoms): 202 to 686 s each on 16 vCPUs (AMD EPYC, Intel Xeon)."]}